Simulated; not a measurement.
{"formula": "Zr13In3", "space_group": "Amm2", "property": "plasma frequency and Fermi velocity", "method": {"name": "r²SCAN", "program": "The DFT code and BoltzTraP2 26.3.1", "known_error": "In our tests on 28 metals, its plasma frequencies missed the measured ones by 13% in the median and were mostly too high, most of all in the magnets Fe and FeSn, at 1.7 and 2.6 times the measured."}, "notes": ["BoltzTraP2 interpolated the bands from 1688 irreducible k-points. The sums over the Fermi surface are at 300 K, without spin–orbit coupling. The plasma frequency is Drude's, unscreened. All electrons are taken to have one mean free path λ, which isn't calculated. Correlations that make electrons heavier are left out."], "structure": {"cell": {"a": 8.634, "b": 9.174, "c": 9.224}, "sites": [["Zr", "2a", 0, 0, 0.0017], ["Zr", "2a", 0, 0, 0.497], ["Zr", "2b", 0.5, 0, 0.5], ["Zr", "4c", 0.243, 0, 0.2469], ["Zr", "4d", 0, 0.2455, 0.7507], ["Zr", "4e", 0.5, 0.244, 0.2465], ["Zr", "8f", 0.2548, 0.2512, 0.0006], ["In", "2b", 0.5, 0, 0.0012], ["In", "4c", 0.2505, 0, 0.7481]], "relaxed_in": "r²SCAN", "starting_structure": "a calculated one from the Alexandria database"}, "values": {"plasma_frequency_eV": 2.58, "rms_fermi_velocity_1e5_m_per_s": 2.41, "resistivity_times_mean_free_path_1e-16_ohm_m2": 18.8, "lowest_plasma_frequency_eV": 1.95, "highest_plasma_frequency_eV": 2.93, "resistivity_times_mean_free_path_along_best_axis_1e-16_ohm_m2": 15.0, "resistivity_times_mean_free_path_along_worst_axis_1e-16_ohm_m2": 32.9}, "ground_state": {"method": "r²SCAN", "program": "dft", "energy_above_hull_meV_per_atom": 86, "magnetic_order": "none"}, "notes_on_the_results": {"notes": ["The plasma frequency is 2.93 eV along c, 2.75 along b and 1.95 along a, with a root mean square of 2.58. On their own k-mesh, these sums have 1.00 states per eV and atom at the Fermi level.", "The resistivity times λ is 15.0 × 10⁻¹⁶ Ω m² along c, 16.0 along b and 32.9 along a, with a harmonic mean of 18.8."]}, "run_times": {"this_property": ["r²SCAN single point with band energies, 10 runs (16 atoms, 144 k-points): from 21 s (bands at 111 k-points) to 2.2 min (bands at 320 k-points) on 16 vCPUs, summing to 12 min.", "BoltzTraP2, band interpolation and Boltzmann transport, 5 runs (16 atoms, 15 bands): from 5 s (45 irreducible k-points) to 17 s (1,688 irreducible k-points) on 4 vCPUs (Intel Xeon), summing to 40 s.", "Together these used 3.3 vCPU-hours."]}}